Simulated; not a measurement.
{"formula": "BaSrAmSbO6", "space_group": "P-1", "property": "magnetic ground state among collinear orders", "method": {"name": "r²SCAN", "program": "dft", "known_error": "On compounds of Ce, Yb and the actinides in our tests, it told rightly whether a magnet has a net moment or is an antiferromagnet in 29 of 41, and gave moments to 30 of 43 that have no magnetic order."}, "notes": ["The moments are spins alone, and a site's is that within a sphere whose radius is about 0.4 of its atom's shortest bond.", "A label such as Am1 counts that element's sites, in the structure's order.", "The values with spin–orbit coupling rest on a further run, with no atom moved and the spins started along c. All the others leave it out.", "Nearly all the compounds of Am from which the hull is built are copies of like elements' compounds, so a missing competing phase is likelier than usual.", "A partly filled 5f shell has several states in r²SCAN, and a calculation can end in one that is up to 0.1 eV per atom above the lowest, with another gap and another ranking of the magnetic orders. In our tests against measurement, r²SCAN bound trivalent americium too weakly, by about 0.8 eV for each Am atom, and tetravalent by 0.4. So it can make americium divalent where it really isn't.", "The moments on americium are the spins alone, without the orbital moment. In trivalent americium, the usual kind, the orbital moment cancels the spin, so americium may really have no moment.", "r²SCAN puts the filled 5f levels of americium too high and the empty ones too low, so the real gap may be much wider than r²SCAN's, as it was by 1.5 to 2 eV in our tests of three dioxides.", "The ground state's two gaps alone don't show whether spin–orbit coupling has inverted the bands.", "With spin–orbit coupling a gap in r²SCAN is usually too narrow, unless the bands are inverted, so it needn't be nearer the real one than the gap without."], "caution": "Some of these results are doubtful; see the notes after them.", "structure": {"cell": {"a": 6.017, "b": 5.99, "c": 8.449, "alpha": 90.36, "beta": 90.61, "gamma": 90.09}, "sites": [["Ba", "2i", 0.0041, 0.5163, 0.7489], ["Sr", "2i", 0.4924, 0.0269, 0.7526], ["Am", "1a", 0, 0, 0], ["Am", "1h", 0.5, 0.5, 0.5], ["Sb", "1b", 0, 0, 0.5], ["Sb", "1e", 0.5, 0.5, 0], ["O", "2i", 0.0801, -0.0001, 0.2696], ["O", "2i", 0.2137, 0.2507, 0.5377], ["O", "2i", 0.2419, 0.2931, 0.9749], ["O", "2i", 0.2502, 0.789, 0.5436], ["O", "2i", 0.305, 0.765, 0.9553], ["O", "2i", 0.4412, 0.5372, 0.2308]], "relaxed_in": "r²SCAN", "starting_structure": "a guess, made by putting other elements into another crystal's structure, with its cell estimated from like compounds, by learned potentials and a fit to DFT's volumes"}, "values": {"magnetic_order": "ferromagnetic", "kind_of_order_is_decided_in_this_method": true, "net_moment_μB_per_formula_unit": 6.0, "magnetisation_T": 0.46, "site_moments_μB": {"Am1": 5.34, "Am2": 5.35}, "with_spin_orbit": {"sizes_of_spin_moments_μB": {"Am": 5.15}, "net_spin_moment_μB_per_formula_unit": 5.83}, "without_it_on_the_same_k_points": {"sizes_of_spin_moments_μB": {"Am": 5.34}, "net_spin_moment_μB_per_formula_unit": 6.0}, "list_of_orders": [{"order": "parallel spins", "energy_meV_per_magnetic_atom": 0}, {"order": "spins opposed in none of the Am1–Am2 pairs at 5.95 Å, half at 5.98 Å, half of the Am1–Am1 pairs at 5.99 Å and half of the Am1–Am2 pairs at 6.00 Å", "energy_meV_per_magnetic_atom": 3.4}, {"order": "spins opposed in none of the Am1–Am2 pairs at 5.95 Å, none at 5.98 Å, none of the Am1–Am1 pairs at 5.99 Å and all of the Am1–Am2 pairs at 6.00 Å", "energy_meV_per_magnetic_atom": 4.2}, {"order": "spins opposed in all of the Am1–Am2 pairs at 5.95 Å, all at 5.98 Å, none of the Am1–Am1 pairs at 5.99 Å and none of the Am1–Am2 pairs at 6.00 Å", "energy_meV_per_magnetic_atom": 5.7}]}, "ground_state": {"method": "r²SCAN", "program": "dft", "energy_above_hull_meV_per_atom": 13}, "notes_on_the_results": {"notes": ["By their coarse meshes of k-points, the list's energies can be several meV off.", "This is the lowest state found from 13 collinear starts. The list's distances and energies, per Am, are from rougher runs with fewer k-points, on the structure relaxed from parallel spins. With the full k-points, and relaxed only where that promised a gain, the best other state of short period (spins opposed in none of the Am1–Am2 pairs at 5.95 Å, none at 5.98 Å, none of Am1–Am1 at 5.99 Å and all of Am1–Am2 at 6.00 Å) lies 4.1 meV per Am higher. An order that turns over less often, as with two layers up and two down, or unevenly, as with one spin in four, lies closer to parallel spins, at +3.4 meV per Am with the full k-points, but isn't counted as the best other state. At least one more order whose period is longer than the shortest in its direction lies closer too, and isn't counted either. The list leaves out further states, from +5.2 up."]}}